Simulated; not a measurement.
{"formula": "TaMnPt6", "space_group": "P4/mmm", "property": "magnetic moments under pressure", "method": {"name": "r²SCAN, from cells of slightly less and more volume with the shape and atoms relaxed, at 0 K", "program": "dft", "known_error": "In our tests of r²SCAN on three strongly magnetic metals, the net moment's fall with pressure was within 12% of the measured one in two of them, but three times too small in YFe₂, and in 29 crystals whose d ln m/d ln V was 1 or more, another meta-GGA found no magnetic order in half, and typically differed by a factor of two in the rest."}, "notes": ["The values leave out spin–orbit coupling.", "The remaining notes are on the crystal's structure and ground state.", "r²SCAN can give a metal moments that are too large, or that the real one lacks, and can choose the wrong order."], "caution": "The crystal's structure or ground state is in some doubt; see the notes after the results.", "structure": {"cell": {"a": 3.956, "c": 7.838}, "sites": [["Ta", "1a", 0, 0, 0], ["Mn", "1b", 0, 0, 0.5], ["Pt", "1c", 0.5, 0.5, 0], ["Pt", "1d", 0.5, 0.5, 0.5], ["Pt", "4i", 0, 0.5, 0.2461]], "relaxed_in": "r²SCAN", "starting_structure": "a calculated one from the Alexandria database"}, "values": {"log_moment_slope_with_log_volume": 0.19, "hydrostatic_bulk_modulus_GPa": 249}, "ground_state": {"method": "r²SCAN", "program": "dft", "energy_above_hull_meV_per_atom": 12, "magnetic_order": "ferromagnetic"}, "notes_on_the_results": {"notes": ["With 2% less and more volume (steps of 0.02 in ln V), and the shape and atoms relaxed, in the same magnetic order, the pressure changes by +5.25 and −4.71 GPa, which is a bulk modulus of 249 GPa. Each 1% of volume changes a by 0.34% and c by 0.33%.", "The integral of the spin density's size, which is 0.67 μB per atom, changes by −0.39% when squeezed and by +0.37% when stretched, so d ln m/d ln V is 0.19. The net moment changes by −0.011 and +0.011 μB per formula unit.", "The remaining notes are on the crystal's structure and ground state.", "The crystal lies 12 meV per atom above another structure of this formula, one built by analogy with a form of TaFePt₆, in space group P4/mmm too but with its atoms arranged differently."]}, "run_times": {"this_property": ["r²SCAN relaxation in a fixed cell, 5 runs (8 atoms, 810 k-points, spin-polarised): from 16 s (2 steps) to 22 s (3 steps) on 16 vCPUs (AMD EPYC), summing to 98 s."]}}